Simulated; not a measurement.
{"formula": "C14H12N6S2", "space_group": "P-1", "property": "band gap", "method": {"name": "HSE06, without phonons or spin–orbit coupling, but for the values that name the coupling", "program": "dft", "known_error": ""}, "notes": ["HSE06's band edges were sought on its k-mesh, at points where the ground state's bands lie at or near their edges, and where its own levels pointed to a narrower gap. So a place that symmetry doesn't fix is usually taken from those bands, and is only rough.", "Coordinates of k are in the reciprocal axes of the conventional cell."], "structure": {"cell": {"a": 4.571, "b": 11.23, "c": 14.404, "alpha": 74.45, "beta": 83.4, "gamma": 81.28}, "sites": [["C", "2i", 0.023, 0.2226, 0.1899], ["C", "2i", 0.0426, 0.6481, 0.8374], ["C", "2i", 0.1003, 0.8458, 0.8599], ["C", "2i", 0.125, 0.6344, 0.3326], ["C", "2i", 0.2119, 0.1592, 0.2714], ["C", "2i", 0.2048, 0.8032, 0.5823], ["C", "2i", 0.2833, 0.7832, 0.9326], ["C", "2i", 0.2715, 0.2939, 0.8632], ["C", "2i", 0.2762, 0.1679, 0.8697], ["C", "2i", 0.336, 0.7013, 0.263], ["C", "2i", 0.3394, 0.6539, 0.953], ["C", "2i", 0.3488, 0.8288, 0.2498], ["C", "2i", 0.4519, 0.3263, 0.4958], ["C", "2i", 0.468, 0.3603, 0.7958], ["H", "2i", 0.0517, 0.408, 0.1996], ["H", "2i", 0.0589, 0.9468, 0.8401], ["H", "2i", 0.122, 0.5361, 0.3356], ["H", "2i", 0.1243, 0.1133, 0.9218], ["H", "2i", 0.1193, 0.3394, 0.9103], ["H", "2i", 0.1946, 0.8792, 0.2934], ["H", "2i", 0.2683, 0.4701, 0.5568], ["H", "2i", 0.3259, 0.2242, 0.2939], ["H", "2i", 0.387, 0.8336, 0.9718], ["H", "2i", 0.3761, 0.0859, 0.2529], ["H", "2i", 0.4876, 0.6017, 0.0079], ["H", "2i", 0.4707, 0.4586, 0.7896], ["N", "2i", 0.0531, 0.3108, 0.6112], ["N", "2i", 0.1589, 0.6868, 0.6115], ["N", "2i", 0.2204, 0.5868, 0.9067], ["N", "2i", 0.2418, 0.3815, 0.5497], ["N", "2i", 0.3574, 0.6119, 0.5671], ["N", "2i", 0.4632, 0.1067, 0.8144], ["S", "2i", 0.0039, 0.9255, 0.6233], ["S", "2i", 0.4999, 0.1676, 0.5061]], "relaxed_in": "r²SCAN+rVV10", "starting_structure": "a measured one from the Crystallography Open Database"}, "values": {"band_gap_eV": 3.22, "gap_type": "indirect, but nearly direct", "valence_top_at": "near k = (0.31, 0.42, 0.5)", "conduction_bottom_at": "near k = (0.11, 0.25, 0.58)", "least_direct_gap_eV": 3.24, "least_direct_gap_at": "near k = (0.33, 0.42, −0.08)", "band_gap_with_spin_orbit_eV": 3.22}, "ground_state": {"method": "r²SCAN+rVV10", "program": "dft", "energy_above_hull_meV_per_atom": 275, "band_gap_eV": 2.47, "magnetic_order": "none"}, "notes_on_the_results": {"notes": ["At their nearest, the two edges' k-points lie 0.29 Å⁻¹ apart.", "Spin–orbit coupling doesn't change the gap in r²SCAN on this structure, and so is taken not to change HSE06's."]}, "run_times": {"this_property": ["HSE06 single point with band energies (68 atoms, 12 k-points, bands at 8 k-points): 80 s on 32 vCPUs (Intel Xeon).", "r²SCAN single point, 2 runs (68 atoms): 9 s (16 k-points) and 20 s (64 k-points) on 16 vCPUs (AMD EPYC).", "r²SCAN single point with band energies, 3 runs (68 atoms, 16 k-points): from 18 s (bands at 15 k-points) to 81 s (bands at 54 k-points) on 16 vCPUs, summing to 2.0 min.", "r²SCAN+SOC single point with band energies (68 atoms, 16 k-points, with a search for the band edges over many further k-points): 38 s on 16 vCPUs (AMD EPYC).", "Together these used 93 vCPU-minutes.", "Of these, the runs added for a study of the band edges with spin–orbit coupling (methods run: r²SCAN, r²SCAN+SOC) used 50 vCPU-minutes.", "A calculation may also rest on runs that weren't added for it."]}}